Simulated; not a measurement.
{"material": "amorphous Si₈₄Ba₆Al₅B₅ oxynitride with 80% N", "nominal_atomic_percent": {"Al": 2.13, "B": 2.13, "Ba": 2.55, "N": 45.96, "O": 11.49, "Si": 35.74}, "how_its_cells_were_made": "The learned potential PET-MAD-S 1.6 cooled 6 melts of about 101 atoms (starting temperature 4000 to 4400 K) at 110 to 120 K/ps, with its pressure corrected to DFT's, to 45% of their starting temperature, and then to 300 K in a few ps. VASP, in r²SCAN+rVV10 without spin, then relaxed each glass's atoms and volume at 0 K. Springs kept the hot anions from pairing. So fast a quench leaves more disorder than a real glass has, and the composition may really crystallise or unmix.", "cell": "Number 3 of 6. One cell's values scatter about the glass's.", "atoms_in_the_cell": {"Al": 2, "B": 2, "Ba": 3, "N": 46, "O": 12, "Si": 36}, "structure": {"method": "A learned potential's quench, last relaxed in r²SCAN+rVV10 by our DFT code.", "cubic_cell_side_angstrom": 10.657, "positions_angstrom": {"Al": [[3.9, 2.71, 4.77], [0.34, 2.66, 2.65]], "B": [[10.02, 8.01, 8.29], [10.44, 5.96, 6.63]], "Ba": [[2.05, 7.21, 9.76], [1.24, 3.33, 8.56], [7.58, 8.42, 6.36]], "N": [[1.75, 10.2, 10.26], [1.01, 5.15, 6.37], [5.48, 0.23, 4.38], [5.23, 2.92, 9.04], [6.2, 0.01, 7.47], [2.03, 2.68, 5.3], [6.1, 10.61, 1.75], [2.64, 0.06, 4.23], [9.57, 6.2, 5.43], [3.79, 9.14, 8.54], [5.79, 5.97, 2.55], [8.79, 10.1, 2.86], [2.16, 7.85, 6.44], [9.51, 3.3, 1.72], [4.29, 9.54, 5.98], [2.1, 4.12, 2.36], [10.3, 6.59, 7.93], [0.07, 1.28, 4.09], [4.71, 1.98, 6.26], [10.38, 9.07, 7.46], [9.67, 3.36, 6.12], [1.43, 1.31, 1.95], [6.06, 6.29, 5.05], [4.34, 8.22, 3.55], [6.55, 8.66, 9.32], [7.71, 8.23, 1.07], [4.94, 7.16, 7.47], [10.58, 8.92, 4.75], [9.3, 8.03, 9.51], [1.09, 0.12, 6.45], [8.95, 0.39, 5.81], [4.04, 1.95, 2.8], [3.46, 9.99, 1.87], [7.8, 4.31, 3.92], [9.39, 1.23, 8.08], [2.55, 6.96, 1.64], [7.3, 1.84, 2.6], [7.32, 4.35, 1.12], [0.13, 1.84, 10.28], [4.71, 0.19, 10.04], [7.52, 6.29, 8.24], [5.28, 4.56, 7.3], [5.48, 5.81, 10.03], [1.34, 6.52, 4.05], [8.38, 0.09, 10.65], [2.96, 2.29, 0.15]], "O": [[4.64, 4.08, 1.13], [7.24, 2.66, 6.89], [3.1, 1.23, 8.48], [5.12, 3.84, 4.25], [8.37, 2.77, 9.87], [9.51, 7.31, 2.89], [10.58, 4.1, 4.0], [3.55, 5.72, 5.55], [9.47, 5.17, 10.1], [4.68, 8.31, 0.73], [3.12, 4.92, 9.06], [7.15, 8.19, 3.7]], "Si": [[5.78, 7.3, 3.62], [5.25, 0.38, 6.14], [9.26, 1.39, 9.8], [4.86, 9.96, 0.87], [1.44, 1.1, 0.27], [2.03, 5.77, 2.65], [5.5, 9.87, 8.74], [8.05, 8.97, 10.31], [6.16, 6.98, 8.91], [4.69, 4.62, 8.97], [0.67, 3.67, 5.45], [8.33, 8.43, 2.54], [3.78, 8.38, 7.05], [4.14, 1.84, 9.67], [2.96, 10.42, 9.22], [2.07, 6.31, 5.61], [1.47, 1.03, 5.04], [4.13, 9.76, 4.34], [5.84, 5.19, 0.98], [3.58, 8.23, 1.99], [0.92, 9.07, 6.17], [8.76, 3.93, 0.28], [5.72, 1.15, 2.95], [7.97, 3.39, 2.44], [7.79, 0.33, 1.68], [9.16, 4.56, 4.87], [6.19, 4.96, 3.95], [2.77, 0.65, 2.64], [10.41, 7.28, 4.21], [5.01, 5.88, 6.33], [3.37, 3.19, 1.59], [8.68, 1.98, 6.66], [10.11, 0.06, 7.12], [5.67, 2.9, 7.32], [9.7, 10.59, 4.25], [8.94, 6.33, 9.06]]}}, "density": {"method": "The volume that VASP's r²SCAN+rVV10 gave after the learned potential's quench.", "known_error": "It was 4% from the measured density (root mean square) in 45 oxide glasses and dense films.", "g_per_cm3": 3.2}, "thermal_conductivity": {"method": "Calculated by the harmonic theory of Allen and Feldman, in r²SCAN+rVV10 without spin, by our plane-wave PAW DFT code. That relaxed the cell's atoms again at its volume, to 0.003 eV/Å, and found its force constants by perturbation theory, at 500 eV and Γ. They were interpolated to 4×4×4 wavevectors, with the long-ranged forces of the Born charges. A mode's diffusivity sums its couplings to the others by the heat flux, and we gave that sum's delta function a Gaussian's standard deviation of 1.7 meV, which is four spacings of the lower half of the modes. The modes have Bose–Einstein statistics, and the structure is frozen at every temperature. Anharmonicity, the long free paths of sound waves, any electrons' heat and a film's interfaces are left out.", "known_error": "It usually reads low, and it failed its check on films. For about 55 bulk oxide glasses at room temperature, it gave a median 0.8 of the measured value, and 0.65 to 1.1 for eight in ten. About a quarter of those were measured as diffusivities, which we multiplied by our own heat capacities. For 19 oxide and nitride films the median was 0.8 too, but that range was 0.5 to 1.6, and it predicted the changes between one laboratory's films no better than assuming none. In–Zn and In–Ga–Zn oxides read 0.45 to 0.75, and no oxide of Hf or Zr could be checked. Other temperatures are nearly unchecked, and the cold values can be much lower still, as Si₃N₄'s was at 100 K.", "at_300_k_w_per_m_k": 1.14, "along_x_y_and_z_at_300_k_w_per_m_k": [1.02, 1.28, 1.1], "by_temperature_w_per_m_k": {"100 K": 0.423, "150 K": 0.68, "200 K": 0.877, "250 K": 1.02, "300 K": 1.14, "400 K": 1.28, "500 K": 1.38, "600 K": 1.43}}, "dielectric_response": {"method": "Perturbation theory in r²SCAN+rVV10 by our DFT code, on a shifted 2×2×2 mesh, with the ions' part from the harmonic modes at Γ. One soft mode can dominate that part in a cell.", "known_error": "These weren't themselves checked against measurements. In 356 oxide cells both constants were a median 2% above those of a method in VASP, whose static constant erred by about 25% against measured oxides. That one was 1.6 to 1.8 times too high for five of nine films with much La or Zr, and only 0.4 to 0.6 of the four highest measured constants, those of Nb₂O₅, SrTa₂O₆, LaLuO₃ and a bismuth borate.", "electronic_dielectric_constant": 3.76, "static_dielectric_constant": 8.78, "mean_born_charges_e": {"Al": 3.14, "B": 2.03, "Ba": 2.75, "N": -2.36, "O": -2.01, "Si": 3.17}}, "run_times": ["r²SCAN+rVV10 relaxation, perturbation theory with a field and Allen–Feldman sums in our DFT code (101 atoms): 359 s on 16 vCPUs (AMD EPYC)."]}